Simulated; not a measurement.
{"formula": "Ca6ZnSi2", "space_group": "Immm", "property": "relaxed structure and formation energy", "method": {"name": "r²SCAN", "program": "dft", "known_error": "On alloys and other crystals with few anions or none in our tests, it missed measured formation enthalpies by 0.05 eV per atom and volumes by 1.5% on average. Its competing phases and elements may have used any of our builds. Put on one zero, their energies agreed within 0.13 meV per atom in nine of ten, but about one magnetic run in fifty ended in another state."}, "notes": ["A learned potential took the relaxation's first steps, and DFT finished it. No distortion of lower symmetry was looked for, except any that an order of spins or orbitals brings, so the crystal may be unstable against one.", "The hull is built from a list of measured and predicted phases of these elements, in the same method. Most of those were relaxed by a learned potential and then loosely by DFT, which in a few left the potential's cell as it was.", "The states at the Fermi level are averaged over about 0.1 eV.", "A label such as Ca1 counts that element's sites, in the structure's order.", "The formation energy is relative to fcc Ca, hcp Zn and diamond Si.", "Our list of phases has no other structure of this formula, so none was compared.", "r²SCAN can give a metal moments that are too large, or that the real one lacks, and can choose the wrong order."], "structure": {"cell": {"a": 9.779, "b": 10.042, "c": 10.748}, "sites": [["Ca", "8l", 0, 0.3094, 0.3256], ["Ca", "8m", 0.1976, 0, 0.2437], ["Ca", "8n", 0.1799, 0.2761, 0], ["Zn", "2a", 0, 0, 0], ["Zn", "2c", 0.5, 0.5, 0], ["Si", "4e", 0.3584, 0, 0], ["Si", "4j", 0.5, 0, 0.388]], "relaxed_in": "r²SCAN", "before_relaxation": {"source": "a calculated one from the Alexandria database", "space_group": "Immm", "cell": {"a": 9.825, "b": 10.05, "c": 10.752}, "sites": [["Ca", "8l", 0, 0.3085, 0.3254], ["Ca", "8m", 0.1992, 0, 0.244], ["Ca", "8n", 0.1816, 0.2752, 0], ["Zn", "2a", 0, 0, 0], ["Zn", "2c", 0.5, 0.5, 0], ["Si", "4e", 0.3586, 0, 0], ["Si", "4j", 0.5, 0, 0.3885]]}}, "values": {"formation_energy_eV_per_atom": -0.335, "energy_above_hull_meV_per_atom": 85, "cohesive_energy_eV_per_atom": 2.92, "band_gap_eV": 0.0, "states_at_fermi_level_per_eV_per_atom": 0.49, "unenhanced_sommerfeld_coefficient_mJ_per_K2_per_mol_of_atoms": 1.15, "density_g_per_cm3": 2.28, "volume_Å3_per_atom": 29.32, "magnetic_order": "ferromagnetic", "kind_of_order_is_decided_in_this_method": true, "net_moment_μB_per_formula_unit": 1.07, "dimensions_of_bonding": 3, "is_polar": false, "nearest_neighbours_Å": {"Si–Si": 2.41, "Ca–Si": 2.99, "Ca–Zn": 3.25}, "neighbours": {"Ca1": "3 Si (1 at 2.99 and 2 at 3.02 Å), 10 Ca at 3.60 to 3.93 Å and 1 Zn at 3.63 Å", "Ca2": "2 Si at 3.05 and 3.34 Å, 2 Zn at 3.25 and 3.37 Å and 9 Ca at 3.60 to 3.86 Å", "Ca3": "3 Si (2 at 3.10 and 1 at 3.28 Å), 2 Zn at 3.28 and 3.85 Å and 9 Ca at 3.52 to 3.93 Å", "Zn1": "8 Ca (4 at 3.25 and 4 at 3.28 Å)", "Zn2": "12 Ca (4 at 3.37, 4 at 3.63 and 4 at 3.85 Å) [icosahedron]", "Si1": "1 Si at 2.77 Å and 8 Ca (4 at 3.02, 2 at 3.05 and 2 at 3.28 Å)", "Si2": "1 Si at 2.41 Å and 8 Ca (2 at 2.99, 4 at 3.10 and 2 at 3.34 Å)"}, "shortest_distances_of_other_pairs_Å": {"Zn–Si": 3.5}, "lowest_mixture_of_other_formulas": [{"formula": "Ca2Si", "space_group": "Pnma", "share_of_atoms": 0.667, "formation_energy_eV_per_atom": -0.544, "structure_is_from": "the Materials Project"}, {"formula": "Ca2Zn", "space_group": "I4/mmm", "share_of_atoms": 0.333, "formation_energy_eV_per_atom": -0.171, "structure_is_by_analogy": true}], "energy_above_that_mixture_meV_per_atom": 85}, "run_times": {"relaxation_and_ground_state": ["The learned potential PET-MAD, first guess at the structure, which DFT may not use (18 atoms): 15 s on 4 vCPUs (AMD EPYC).", "r²SCAN single point, 2 runs (18 atoms): 28 s (96 k-points, light settings) and 47 s (3×3×3 k-mesh, spin-polarised) on 4 vCPUs (Intel Xeon).", "r²SCAN single point, 7 runs (spin-polarised): from 36 s (18 atoms, 96 k-points, light settings) to 3.7 min (36 atoms, 96 k-points) on 16 vCPUs, summing to 10 min.", "r²SCAN relaxation, 2 runs (spin-polarised): 56 s (18 atoms, 72 k-points, 5 steps) and 3.7 min (36 atoms, 48 k-points, 6 steps) on 16 vCPUs (Intel Xeon).", "r²SCAN single point with band energies (18 atoms, 192 k-points, bands at 90 k-points, spin-polarised): 1.9 min on 16 vCPUs (Intel Xeon).", "Together these used 4.5 vCPU-hours."]}}